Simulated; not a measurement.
{"formula": "KTa3O6(TeO3)2", "space_group": "Pbcm", "property": "relaxed structure and formation energy", "method": {"name": "r²SCAN", "program": "dft", "known_error": "On oxides and halides in our tests, it missed measured formation enthalpies by 0.07 eV per atom and volumes by 1% on average. Its competing phases and elements may have used any of our builds. Put on one zero, their energies agreed within 0.13 meV per atom in nine of ten, but about one magnetic run in fifty ended in another state."}, "notes": ["A learned potential took the relaxation's first steps, and DFT finished it. No distortion of lower symmetry was looked for, except any that an order of spins or orbitals brings, so the crystal may be unstable against one.", "The values with spin–orbit coupling rest on a further run, with no atom moved. All the others leave it out.", "The hull is built from a list of measured and predicted phases of these elements, in the same method. Most of those were relaxed by a learned potential and then loosely by DFT, which in a few left the potential's cell as it was.", "In our tests the cohesive energies of 22 transition metals missed by 0.4 eV per atom on average, and a compound carries its elements' errors in proportion.", "A label such as Ta1 counts that element's sites, in the structure's order.", "The formation energy is relative to bcc K, bcc Ta, trigonal Te and O₂ molecules.", "Our list of phases has no other structure of this formula, so none was compared.", "In a wide-gap oxide of Ti, V, Nb, Ta, Mo or W, the gap in r²SCAN is typically 0 to 15% below the measured edge of absorption, by our tests."], "structure": {"cell": {"a": 3.942, "b": 15.01, "c": 17.519}, "sites": [["K", "4d", 0.2217, 0.0717, 0.25], ["Ta", "4d", 0.2549, 0.794, 0.25], ["Ta", "8e", 0.2518, 0.65, 0.0695], ["Te", "8e", 0.3779, 0.0861, 0.5976], ["O", "4c", 0.7082, 0.25, 0], ["O", "4d", 0.2171, 0.3017, 0.25], ["O", "8e", 0.2181, 0.1451, 0.0673], ["O", "8e", 0.283, 0.5668, 0.5234], ["O", "8e", 0.2886, 0.6033, 0.6737], ["O", "8e", 0.2887, 0.7077, 0.1682], ["O", "8e", 0.297, 0.5314, 0.1295]], "relaxed_in": "r²SCAN", "before_relaxation": {"source": "a calculated one from the Materials Project", "space_group": "Pbcm", "cell": {"a": 3.986, "b": 15.179, "c": 17.655}, "sites": [["K", "4d", 0.2215, 0.071, 0.25], ["Ta", "4d", 0.2524, 0.7937, 0.25], ["Ta", "8e", 0.249, 0.6499, 0.0695], ["Te", "8e", 0.3799, 0.0858, 0.5976], ["O", "4c", 0.709, 0.25, 0], ["O", "4d", 0.2172, 0.3024, 0.25], ["O", "8e", 0.2185, 0.1447, 0.0674], ["O", "8e", 0.28, 0.5668, 0.5233], ["O", "8e", 0.286, 0.6036, 0.6737], ["O", "8e", 0.2873, 0.7075, 0.1682], ["O", "8e", 0.297, 0.5315, 0.1297]]}}, "values": {"formation_energy_eV_per_atom": -2.404, "energy_above_hull_meV_per_atom": 0, "cohesive_energy_eV_per_atom": 5.92, "band_gap_eV": 3.43, "gap_is_direct": false, "least_direct_gap_eV": 3.52, "density_g_per_cm3": 6.59, "volume_Å3_per_atom": 14.4, "magnetic_order": "none", "formation_energy_with_spin_orbit_eV_per_atom": -2.395, "band_gap_with_spin_orbit_eV": 3.36, "least_direct_gap_with_spin_orbit_eV": 3.51, "dimensions_of_bonding": 3, "is_polar": false, "nearest_neighbours_Å": {"Ta–O": 1.85, "Te–O": 1.88, "K–O": 2.9}, "neighbours": {"K": "13 O at 2.90 to 3.45 Å", "Ta1 and Ta2": "6 O at 1.85 to 2.09 Å [TaO₆ octahedron, uneven bonds, angles 82 to 102°]", "Te": "3 O (1 at 1.88 and 2 at 1.89 Å) [TeO₃ trigonal pyramid]", "O1": "2 Ta at 1.94 Å (171° apart)", "O2": "2 Ta at 1.86 and 2.08 Å (173° apart) and 1 K at 3.45 Å", "O3": "2 Ta at 1.85 and 2.09 Å (175° apart) and 1 K at 3.39 Å", "O4": "1 Te at 1.89 Å and 1 Ta at 2.06 Å (Te–O–Ta 120°)", "O5": "1 Te at 1.89 Å, 1 Ta at 2.04 Å (Te–O–Ta 128°) and 1 K at 2.96 Å", "O6": "2 Ta at 1.94 Å (162° apart) and 2 K at 3.15 and 3.21 Å", "O7": "1 Te at 1.88 Å, 1 Ta at 2.08 Å (Te–O–Ta 132°) and 2 K at 2.90 and 3.00 Å"}, "shortest_distances_of_other_pairs_Å": {"K–Ta": 3.83, "Ta–Ta": 3.83, "K–K": 3.94}, "lowest_mixture_of_other_formulas": [{"formula": "Ta2Te4O13", "space_group": "P-1", "share_of_atoms": 0.528, "formation_energy_eV_per_atom": -1.824, "structure_is_by_analogy": true}, {"formula": "K2Ta4O11", "space_group": "R-3c", "share_of_atoms": 0.472, "formation_energy_eV_per_atom": -3.022, "structure_is_from": "the Materials Project"}], "energy_above_that_mixture_meV_per_atom": -14}, "notes_on_the_results": {"notes": ["Through its 6 O, each Ta shares corners with 4 Ta (Ta–O–Ta 162 to 175°) and 2 Te. Through its 3 O, Te shares corners with 3 Ta. That count leaves out K.", "The relaxed crystal is itself among the listed phases, one from the Materials Project, and the Materials Project or the COD lists a sample in its space group.", "No moments survive from a start with parallel spins.", "The band gap is indirect, from the zone-boundary point k = (0.5, 0, 0) to a point near k = (0.1, 0, 0). The least direct gap lies at the zone-boundary point k = (0.5, 0, 0). Here k is in the reciprocal axes of the conventional cell."]}, "run_times": {"relaxation_and_ground_state": ["The learned potential PET-MAD, first guess at the structure, which DFT may not use (72 atoms): 26 s on 4 vCPUs (Intel Xeon).", "r²SCAN single point, 2 runs (72 atoms): 18 s (60 k-points) and 45 s (10 k-points, spin-polarised) on 16 vCPUs.", "r²SCAN single point (72 atoms, 6 k-points): 51 s on 4 vCPUs (Intel Xeon).", "r²SCAN relaxation (72 atoms, 10 k-points, 7 steps): 53 s on 16 vCPUs (Intel Xeon).", "r²SCAN single point with band energies, 3 runs (72 atoms, 10 k-points): from 20 s (bands at 24 k-points) to 79 s (bands at 32 k-points) on 16 vCPUs, summing to 2.2 min.", "r²SCAN+SOC single point with band energies (72 atoms, 6 k-points, bands at 14 k-points): 54 s on 16 vCPUs (AMD EPYC).", "Together these used 85 vCPU-minutes."]}}